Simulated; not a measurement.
{"formula": "Zr3Ti2Co3", "space_group": "Cmcm", "property": "magnetocrystalline anisotropy and orbital moments", "method": {"name": "r²SCAN with spin–orbit coupling, in the projected form, by second variation, summed by tetrahedra", "program": "dft", "known_error": "On 20 ferromagnetic metals in our tests, given their measured structures and orders, it had the measured easy direction for 16 and the anisotropy constant within a factor of two for 10, but another order can reverse its sign. r²SCAN has no unique form for spins that can tilt. On 60 random magnets with small cells, in the DFT code but with smearing, older PAW data and coarser k-meshes, the spin–orbit part in its multicollinear form, which we trust less, differed from the projected form's by a median of 21%, and had the other sign for 6. In the projected form, second variation came within 10% of self-consistent runs for 56 of the 58 of those that had both."}, "notes": ["The anisotropy is for 0 K, and includes the dipolar energy. We haven't tested the orbital moments against measurements.", "The remaining notes are on the crystal's structure and ground state.", "r²SCAN puts the magnetic metals Cr, Fe and Co too low in energy beside many of their compounds, so one that has been made can seem unstable, most of all where that element is among its competing phases.", "r²SCAN can give a metal moments that are too large, or that the real one lacks, and can choose the wrong order."], "structure": {"cell": {"a": 3.338, "b": 11.138, "c": 14.259}, "sites": [["Zr", "4c", 0, 0.157, 0.25], ["Zr", "8f", 0, 0.4539, 0.1284], ["Ti", "8f", 0, 0.2717, 0.5816], ["Co", "4c", 0, 0.8485, 0.25], ["Co", "8f", 0, 0.0985, 0.0342]], "relaxed_in": "r²SCAN", "starting_structure": "a calculated one from the Alexandria database"}, "values": {"anisotropy_constant_MJ_per_m3": 0.031, "anisotropy_energy_meV_per_magnetic_atom": 0.026, "easy_axis": "a", "hard_axis": "b", "direction_is_clear_of_the_k_point_error": false, "orbital_moments_μB": {"spins along a": {"Zr1": -0.003, "Zr2": -0.003, "Ti": 0.003, "Co1": 0.04, "Co2": 0.003}, "spins along c": {"Zr1": -0.003, "Zr2": -0.002, "Ti": 0.001, "Co1": 0.049, "Co2": 0.001}}}, "ground_state": {"method": "r²SCAN", "program": "dft", "energy_above_hull_meV_per_atom": 97, "magnetic_order": "antiferromagnetic"}, "notes_on_the_results": {"notes": ["In the calculated order, spins are parallel out to 7.49 Å, and opposed in all of the Co1–Co1 pairs at 7.64 Å and in all at 7.89 Å. An element's sites are numbered as they come in the structure. The real crystal's pattern can be another.", "Spin–orbit coupling is added to the collinear state by second variation. In r²SCAN the spin moments within atomic spheres are Zr2 ±0.05, Co1 ±1.05, Co2 ±0.06 μB.", "The easiest direction comes out as a. Spins along c cost 0.026 meV per magnetic atom more, and along b, the hardest, 0.029. The barrier between the first two is K = 0.031 MJ/m³, to within about 0.055 from the k-points and how they are summed. K is too near its error, so which direction is easier isn't settled.", "In meV per magnetic atom, the energy along c less that along a is made of +0.0217 from spin–orbit coupling in second variation with smearing, −0.0004 from removing the smearing and +0.0047 from the dipolar fields between the atoms (without a sample's shape). Half the change in each element's spin–orbit energy is Zr +0.0195, Ti −0.0037, Co +0.0040. That splits what two elements cause together equally between them, and would add up to the first part if second order were exact.", "Orbital moments are means over a site's atoms, projected on orthogonalised (Löwdin) atomic orbitals, in second variation, and positive where parallel to the atom's spin.", "The dipolar part is summed over the spin density of the run without spin–orbit coupling. It leaves out each atom's field on itself, taking an atom to be all the points that lie nearest to it. With touching spheres as the atoms, it would be +0.004 meV per magnetic atom, in place of +0.005.", "In its projected form, r²SCAN sees the spin density only along the direction that is being tested, so a tilt of the spins away from that direction has no exchange field.", "The finest k-mesh has 1,280 points. The directions' energies are summed on it by tetrahedra, which have no smearing but converge more slowly with the k-mesh. The density, the spin and orbital moments and the elements' shares have a Gaussian smearing of 0.1 eV. The PAW data and the cutoff, of 561 eV, are the defaults of the DFT code."]}, "run_times": {"this_property": ["r²SCAN single point (16 atoms, 160 k-points, spin-polarised): 2.1 min on 8 vCPUs (Intel Xeon).", "NumPy and SciPy, dipolar sum over the spin density: 11 s on 8 vCPUs (Intel Xeon).", "r²SCAN single point with force-theorem magnetic anisotropy, continued from the converged state (16 atoms, 160 k-points, 1,280-point k-mesh for the non-self-consistent bands, spin-polarised): 18 min on 8 vCPUs (Intel Xeon).", "Together these used 2.7 vCPU-hours."]}}